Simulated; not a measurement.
{"formula": "La2Pd2In3", "space_group": "C2/m", "property": "orbital make-up of the electronic states", "method": {"name": "r²SCAN, with Löwdin's projections of the states", "program": "our DFT code", "known_error": "In our tests on 61 crystals, our DFT code and VASP agreed within 0.05 eV on a centre and 1 point on a share nine times in ten, but another choice of orbitals often changes a share by 10 to 60% of itself, and typically moves a centre by 0.1 eV, or by 0.3 for an early metal's d and 0.7 for a metal's p."}, "notes": ["Our DFT code projects the states on free atoms' orbitals, made orthogonal by Löwdin's method, and our own script averages over energy, so counts and shares are approximate.", "A shell's centre is the mean energy of the middle 80% of its filled states, over all its element's atoms, and its marks are the means around their 10% and 90% points. Its count includes its share of the bonds, so a formally empty shell has one too.", "Energies are from the Fermi level, and states are counted down to −12 eV, or −17 for La 5d, In 5s and In 5p. A shell may have gaps between its marks, so its centre is a mean and needn't be a level. Weight in a distant band can pull a mark far out, and the centre too.", "Densities of states are of both spins, and are converged to about 5%, except beside narrow peaks and in dips. Those at the Fermi level are averaged over about 0.1 eV, so beside a steep edge they take in its tail.", "The rest of the states lies in shells that aren't named, such as most elements' outer s, or in no orbital, as between the atoms. Most metals' empty p shells aren't projected on, so their neighbours' counts and shares take in part of that weight.", "The d shell of La is wide enough to take in part of the neighbours' states, so its weight in the filled states and at the Fermi level can be too high.", "The f shell of La is empty in the free atom, so its count is mixed in from other states, and its weight in the filled states and at the Fermi level depends much on the projection.", "These states are calculated without spin–orbit coupling, which would split In 5p."], "structure": {"cell": {"a": 10.667, "b": 4.591, "c": 7.532, "beta": 113.81}, "sites": [["La", "4i", 0.3552, 0, 0.2131], ["Pd", "4i", 0.3584, 0, 0.7841], ["In", "2a", 0, 0, 0], ["In", "4i", 0.1268, 0, 0.4405]], "relaxed_in": "r²SCAN", "starting_structure": "a calculated one from the Alexandria database"}, "values": {"filled_shells": {"La 5d": {"electrons_per_atom": 2.1, "centre_eV": -2.08, "lower_mark_eV": -5.7, "upper_mark_eV": -0.2}, "La 4f": {"electrons_per_atom": 0.2, "centre_eV": -1.73, "lower_mark_eV": -4.0, "upper_mark_eV": -0.2}, "Pd 4d": {"electrons_per_atom": 9.3, "centre_eV": -3.31, "lower_mark_eV": -4.2, "upper_mark_eV": -2.3}, "In 5s": {"electrons_per_atom": 1.1, "centre_eV": -5.85, "lower_mark_eV": -7.8, "upper_mark_eV": -1.7}, "In 5p": {"electrons_per_atom": 2.0, "centre_eV": -2.58, "lower_mark_eV": -6.0, "upper_mark_eV": -0.5}}, "states_at_the_fermi_level_per_eV_per_atom": 0.63, "mean_states_per_eV_per_atom_in_ranges_from_the_fermi_level": {"−1.5 to 0 eV": 0.56, "−0.3 to 0 eV": 0.54, "0 to 0.3 eV": 0.7, "0 to 1.5 eV": 0.64}, "shares_at_the_fermi_level_percent": {"La 5d": 46, "In 5p": 30, "Pd 4d": 8, "La 4f": 4, "In 5s": 4, "the rest": 8}, "states_at_the_fermi_level_per_eV_per_atom_of_its_element": {"La 5d": 1.02, "La 4f": 0.099, "Pd 4d": 0.17, "In 5s": 0.056, "In 5p": 0.44}}, "ground_state": {"method": "r²SCAN", "program": "our DFT code", "energy_above_hull_meV_per_atom": 54, "magnetic_order": "none"}, "notes_on_the_results": {"notes": ["Within 1.5 eV of the Fermi level the density of states, per eV and atom and averaged over about 0.1 eV, is highest (0.81) at +0.90 eV. Within 1.5 eV of the Fermi level it is lowest (0.41) at −1.00 eV."]}, "run_times": {"this_property": ["Our DFT code, r²SCAN single point with density of states (7 atoms, 405 k-points, 2,560-point k-mesh for the density of states): 66 s on 16 vCPUs (Intel Xeon)."]}}